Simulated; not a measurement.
{"material": "amorphous Hf₅₈Sr₄₂ oxide", "nominal_atomic_percent": {"Hf": 22.48, "O": 61.24, "Sr": 16.28}, "how_its_cells_were_made": "The learned potential PET-MAD-S 1.6 cooled 6 melts of about 98 atoms (starting temperature 4400 to 4500 K) at 97 to 99 K/ps, with its pressure corrected to DFT's, to 45% of their starting temperature, and then to 300 K in a few ps. VASP, in r²SCAN+rVV10 without spin, then relaxed each glass's atoms and volume at 0 K. Springs kept the hot anions from pairing. So fast a quench leaves more disorder than a real glass has, and the composition may really crystallise or unmix.", "cell": "Number 4 of 6. One cell's values scatter about the glass's.", "atoms_in_the_cell": {"Hf": 22, "O": 60, "Sr": 16}, "structure": {"method": "A learned potential's quench, last relaxed in r²SCAN+rVV10 by our DFT code.", "cubic_cell_side_angstrom": 11.293, "positions_angstrom": {"Hf": [[2.16, 10.47, 8.36], [4.08, 7.44, 6.85], [4.25, 1.9, 3.51], [7.68, 8.29, 10.33], [5.75, 11.05, 0.94], [6.52, 2.25, 6.51], [11.12, 9.37, 2.62], [7.79, 2.55, 10.09], [4.05, 8.8, 2.92], [8.13, 7.96, 6.51], [1.8, 6.04, 2.24], [3.01, 2.83, 0.96], [7.84, 10.95, 8.67], [7.23, 9.49, 3.01], [11.05, 7.25, 0.19], [8.17, 5.38, 0.2], [10.02, 5.76, 8.42], [2.67, 1.85, 6.32], [1.43, 0.12, 3.92], [8.75, 4.25, 5.52], [10.65, 9.02, 8.43], [2.56, 4.92, 5.74]], "O": [[11.26, 0.13, 2.32], [9.17, 9.01, 2.72], [6.73, 0.71, 10.47], [8.67, 4.55, 9.57], [11.18, 9.19, 0.64], [7.41, 0.16, 2.13], [7.04, 0.32, 6.98], [2.08, 9.63, 2.91], [4.28, 6.69, 8.72], [10.2, 5.37, 0.84], [3.63, 9.29, 7.57], [4.54, 1.65, 6.99], [2.09, 3.64, 7.18], [11.05, 7.25, 9.48], [11.28, 10.03, 4.54], [3.49, 10.9, 9.81], [3.87, 8.37, 4.91], [7.6, 9.41, 4.99], [6.16, 7.55, 6.62], [8.25, 7.12, 8.49], [4.52, 3.6, 2.49], [9.02, 2.34, 0.43], [0.73, 1.48, 5.29], [8.38, 6.39, 5.23], [6.5, 2.87, 8.49], [2.16, 6.56, 6.89], [6.02, 7.95, 2.89], [6.56, 9.45, 9.06], [1.64, 6.52, 0.26], [5.97, 1.84, 4.53], [9.09, 1.27, 9.05], [10.2, 4.63, 6.78], [9.02, 9.8, 7.32], [1.61, 4.12, 1.7], [8.98, 7.36, 0.25], [3.12, 3.14, 4.76], [5.3, 10.47, 3.17], [0.06, 4.5, 9.19], [3.24, 0.4, 4.9], [6.77, 3.78, 0.01], [9.38, 3.93, 3.7], [4.53, 1.33, 1.29], [7.39, 5.34, 2.04], [3.57, 6.81, 2.43], [1.79, 1.86, 11.11], [8.65, 2.3, 6.08], [6.82, 4.23, 6.01], [4.36, 5.56, 5.93], [10.25, 7.46, 7.01], [0.23, 7.32, 2.52], [2.29, 1.53, 2.68], [4.23, 9.62, 0.96], [6.98, 9.39, 0.6], [0.81, 9.91, 9.65], [1.78, 1.06, 7.92], [0.72, 9.63, 7.13], [6.63, 6.57, 10.68], [1.34, 5.46, 4.21], [9.16, 9.71, 9.84], [3.72, 3.94, 10.78]], "Sr": [[9.28, 11.27, 5.4], [11.14, 3.35, 11.25], [4.36, 1.82, 9.45], [0.41, 3.19, 3.58], [10.97, 2.47, 7.72], [1.98, 10.82, 0.47], [9.29, 6.4, 3.0], [2.29, 5.4, 9.28], [7.44, 2.78, 2.33], [5.97, 6.0, 4.31], [0.84, 7.92, 5.47], [5.08, 5.44, 0.9], [4.46, 8.72, 9.98], [6.32, 5.42, 8.36], [5.21, 10.42, 5.82], [9.36, 11.18, 0.55]]}}, "density": {"method": "The volume that VASP's r²SCAN+rVV10 gave after the learned potential's quench.", "known_error": "It was 4% from the measured density (root mean square) in 45 oxide glasses and dense films.", "g_per_cm3": 7.25}, "thermal_conductivity": {"method": "Calculated by the harmonic theory of Allen and Feldman, in r²SCAN+rVV10 without spin, by our plane-wave PAW DFT code. That relaxed the cell's atoms again at its volume, to 0.003 eV/Å, and found its force constants by perturbation theory, at 500 eV and Γ. They were interpolated to 4×4×4 wavevectors, with the long-ranged forces of the Born charges. A mode's diffusivity sums its couplings to the others by the heat flux, and we gave that sum's delta function a Gaussian's standard deviation of 0.97 meV, which is four spacings of the lower half of the modes. The modes have Bose–Einstein statistics, and the structure is frozen at every temperature. Anharmonicity, the long free paths of sound waves, any electrons' heat and a film's interfaces are left out.", "known_error": "It usually reads low, and it failed its check on films. For about 55 bulk oxide glasses at room temperature, it gave a median 0.8 of the measured value, and 0.65 to 1.1 for eight in ten. About a quarter of those were measured as diffusivities, which we multiplied by our own heat capacities. For 19 oxide and nitride films the median was 0.8 too, but that range was 0.5 to 1.6, and it predicted the changes between one laboratory's films no better than assuming none. In–Zn and In–Ga–Zn oxides read 0.45 to 0.75, and no oxide of Hf or Zr could be checked. Other temperatures are nearly unchecked, and the cold values can be much lower still, as Si₃N₄'s was at 100 K.", "at_300_k_w_per_m_k": 0.691, "along_x_y_and_z_at_300_k_w_per_m_k": [0.664, 0.737, 0.673], "by_temperature_w_per_m_k": {"100 K": 0.384, "150 K": 0.503, "200 K": 0.589, "250 K": 0.649, "300 K": 0.691, "400 K": 0.742, "500 K": 0.77, "600 K": 0.787}}, "dielectric_response": {"method": "Perturbation theory in r²SCAN+rVV10 by our DFT code, on a shifted 2×2×2 mesh, with the ions' part from the harmonic modes at Γ. One soft mode can dominate that part in a cell.", "known_error": "These weren't themselves checked against measurements. In 356 oxide cells both constants were a median 2% above those of a method in VASP, whose static constant erred by about 25% against measured oxides. That one was 1.6 to 1.8 times too high for five of nine films with much La or Zr, and only 0.4 to 0.6 of the four highest measured constants, those of Nb₂O₅, SrTa₂O₆, LaLuO₃ and a bismuth borate.", "electronic_dielectric_constant": 3.76, "static_dielectric_constant": 18.1, "mean_born_charges_e": {"Hf": 4.64, "O": -2.38, "Sr": 2.53}}, "run_times": ["r²SCAN+rVV10 relaxation, perturbation theory with a field and Allen–Feldman sums in our DFT code (98 atoms): 846 s on 16 vCPUs (AMD EPYC)."]}